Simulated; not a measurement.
{"material": "amorphous Ni₆₅Zn₃₅", "nominal_atomic_percent": {"Ni": 65.0, "Zn": 35.0}, "how_its_cells_were_made": "The learned potential PET-MAD-S 1.6 cooled 6 melts of about 100 atoms (starting temperature 1300 to 1500 K) at 92 to 100 K/ps, with its pressure corrected to DFT's, to 45% of their starting temperature, and then to 300 K in a few ps. VASP, in r²SCAN at one k-point, without spin, then relaxed each glass's atoms and volume at 0 K. So fast a quench leaves more disorder than a real glass has, and the composition may really crystallise or unmix.", "cell": "Number 1 of 3. One cell's values scatter about the glass's.", "atoms_in_the_cell": {"Ni": 65, "Zn": 35}, "structure": {"method": "A learned potential's quench, relaxed in r²SCAN by VASP.", "cubic_cell_side_angstrom": 10.541, "positions_angstrom": {"Ni": [[10.19, 7.88, 1.03], [10.18, 3.94, 6.05], [1.12, 6.74, 2.75], [0.38, 3.58, 1.31], [9.75, 8.32, 9.15], [6.16, 7.39, 10.35], [4.9, 7.8, 6.35], [1.68, 4.1, 9.59], [1.13, 2.73, 7.64], [8.27, 4.89, 4.93], [3.18, 4.11, 7.53], [1.03, 9.65, 6.25], [7.89, 3.94, 7.18], [2.01, 3.23, 3.03], [6.71, 0.6, 5.02], [7.19, 5.33, 9.1], [2.64, 2.7, 0.76], [6.54, 5.36, 1.16], [7.04, 8.76, 6.23], [1.21, 9.31, 2.03], [5.43, 9.21, 4.49], [7.65, 7.59, 8.37], [8.88, 0.11, 5.87], [3.74, 7.5, 4.24], [7.93, 9.99, 7.96], [4.11, 0.04, 9.0], [9.46, 8.48, 6.75], [4.66, 5.37, 5.46], [4.11, 3.53, 4.06], [4.77, 2.08, 7.75], [5.53, 4.31, 7.63], [6.87, 2.96, 1.29], [2.62, 6.23, 9.05], [9.35, 2.07, 7.4], [6.37, 4.56, 3.48], [0.94, 7.58, 7.67], [5.22, 10.38, 6.81], [4.65, 3.73, 1.69], [5.96, 2.26, 3.32], [4.5, 5.78, 2.83], [3.89, 8.21, 10.02], [3.7, 1.56, 2.54], [1.04, 5.18, 7.49], [8.62, 3.8, 2.72], [9.93, 5.64, 1.67], [3.5, 9.67, 3.04], [9.85, 3.97, 8.67], [4.91, 1.62, 0.35], [7.22, 0.71, 0.87], [7.06, 1.59, 7.17], [5.42, 9.71, 0.37], [5.7, 8.85, 8.5], [8.47, 7.16, 5.16], [6.31, 0.59, 9.16], [6.17, 6.93, 4.34], [3.33, 9.56, 5.49], [10.37, 2.32, 3.63], [4.36, 6.03, 0.41], [9.36, 1.85, 1.19], [2.86, 2.0, 9.12], [1.78, 10.34, 9.01], [10.27, 10.34, 3.98], [0.14, 4.67, 3.73], [9.84, 8.0, 3.42], [0.36, 1.43, 5.79]], "Zn": [[8.38, 6.71, 0.12], [1.98, 0.73, 4.2], [2.49, 5.4, 4.16], [8.57, 1.37, 9.52], [4.38, 1.17, 4.9], [9.06, 9.83, 1.92], [0.2, 6.02, 9.83], [9.26, 6.03, 7.43], [1.54, 8.53, 4.27], [2.83, 6.5, 6.52], [5.73, 0.03, 2.57], [8.43, 2.48, 5.17], [5.98, 3.2, 5.6], [0.5, 2.02, 9.87], [8.67, 4.1, 0.22], [4.95, 6.46, 8.47], [0.27, 6.51, 5.38], [1.54, 8.19, 10.12], [10.25, 10.52, 7.98], [2.69, 0.89, 6.94], [8.02, 6.37, 2.85], [7.85, 9.2, 4.03], [10.47, 10.21, 0.03], [1.99, 3.29, 5.46], [7.76, 9.22, 10.29], [3.05, 7.65, 1.72], [6.76, 6.11, 6.59], [8.15, 1.23, 3.12], [3.04, 10.47, 0.67], [4.24, 3.95, 9.76], [2.32, 5.1, 1.31], [5.58, 7.93, 2.16], [1.08, 1.18, 1.9], [3.12, 8.72, 7.76], [6.6, 2.98, 9.36]]}}, "density": {"method": "The volume that VASP's r²SCAN gave after the learned potential's quench.", "known_error": "Against 31 measured amorphous metals it was 3% high on average, and its root-mean-square error in a change was 9%.", "g_per_cm3": 8.65}, "resistivity": {"method": "Calculated by the Kubo–Greenwood formula, in r²SCAN without spin, by our plane-wave PAW DFT code, at 500 eV on a shifted 3×3×3 mesh. The formula's delta function is broadened to a half-width of 0.1 eV at 1/e of its height. The conductivity is averaged over the axes. The structure is VASP's relaxed one, with no thermal motion, so the temperature enters only by the Fermi function. Spin–orbit coupling, localisation beyond the cell, and a real sample's impurities, voids and surfaces are left out.", "known_error": "It narrowly missed our bar on 93 measured amorphous metals with under 40% of Mn, Fe and Co. It was about 10% low on average, and the root-mean-square error of the logarithm was 26% (32% among films), against 53% for one constant. By a split made afterwards, the 71 that are based on transition metals give 21% against 28%, with 83% of clearly different pairs in the right order, where our bar is 85%. All ten that measure over 300 µΩ cm came out at 0.4 to 0.7 of that. Only one of the 93 held nitrogen, and none was a boride or phosphide of an early transition metal.", "cautions": ["Some of these results are doubtful; see the notes after them."], "at_300_k_microohm_cm": 101.0, "at_other_broadenings_microohm_cm": {"0.05 eV": 98.3, "0.2 eV": 117.0, "0.4 eV": 134.0}, "notes_on_the_results": {"cautions": ["In this cell, the program found no broadening at which the conductivity is level at 300 K.", "Among the checked alloys that were calculated at 100 to 200 µΩ cm, one constant did as well as this method (22%), so a small difference from another such alloy may not be real."]}}, "density_of_states": {"method": "Our sums over the same levels, in r²SCAN without spin, by our plane-wave PAW DFT code, each broadened by exp(−x²/s²) with s = 0.15 eV, and counting both spins.", "known_error": "It wasn't checked against measurements. A measured Sommerfeld coefficient is larger than the bare one, by the electrons' coupling to vibrations and spins.", "at_the_fermi_level_per_ev_and_atom": 0.88}, "run_times": ["r²SCAN ground state and Kubo–Greenwood sums in our DFT code (100 atoms): 232 s on 16 vCPUs (AMD EPYC)."]}